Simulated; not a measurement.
{"formula": "Rh2S3", "space_group": "Pbcn", "property": "refractive index and optical absorption", "method": {"name": "r²SCAN by independent particles, moved to HSE06's gap, without excitons, local fields, phonons or spin–orbit coupling", "program": "dft", "known_error": "In our test on pyrite, in which so large a shift was set by d levels, this method put the edge of absorption over 1 eV too high."}, "notes": ["The onsets share the error of HSE06's gap. In our tests on 13 compounds of Ru, Rh or Os without moments, to which it gave under 2.3 eV, HSE06's gap was always wider than the measured one, by 0.35 eV on average."], "caution": "Some of these results are doubtful; see the notes after them.", "values": {"refractive_index_at_long_wavelengths": 4.11, "electronic_permittivity": 16.9, "refractive_index_at_589_nm": 5.56, "refractive_index_at_589_nm_by_polarisation": {"along a": 5.12, "along b": 5.71, "along c": 5.84}, "birefringence_at_long_wavelengths": 0.136, "birefringence_at_589_nm": 0.719, "abbe_number": null, "onset_of_direct_absorption_at_1_per_μm_eV": 1.58, "onset_above_band_gap_eV": 0.43, "onset_of_direct_absorption_at_10_per_μm_eV": 1.86, "direct_absorption_at_589_nm_per_μm": 24, "efficiency_of_an_ideal_solar_cell_0.5_μm_thick_by_direct_absorption_percent": 22.4}, "structure": {"cell": {"a": 8.513, "b": 6.005, "c": 6.163}, "sites": [["Rh", "8d", 0.1064, 0.2487, 0.0327], ["S", "4c", 0, 0.548, 0.25], ["S", "8d", 0.1515, 0.1092, 0.3935]], "relaxed_in": "r²SCAN", "starting_structure": "a measured one from the Crystallography Open Database"}, "ground_state": {"method": "r²SCAN", "program": "dft", "energy_above_hull_meV_per_atom": 0, "magnetic_order": "none"}, "notes_on_the_results": {"notes": ["The shift to HSE06's gap, of 0.70 eV, is probably set by d or f levels. It would then be false for the other transitions, and this spectrum far from the real one.", "Every transition is moved up by 0.70 eV, which makes the least direct gap 1.15 eV, as in HSE06. That is also its band gap.", "The transition across r²SCAN's least direct gap, at Γ, is forbidden or nearly so: its Kane energy 2|p|²/m is under 0.01 eV. The first transition at that point whose mean Kane energy is 1 eV or more lies 0.87 eV higher.", "Direct absorption that is under 1 per μm, but can still matter in a thick piece, begins at the least direct gap of 1.15 eV.", "Some polarisation reaches 1 per μm at 1.47 eV, and at 1.70 eV all of them do, a spread of 0.23 eV. By axis, it is first reached at 1.70 eV along a, 1.47 eV along b and 1.65 eV along c.", "Up to 8 eV, the mean ε₂, smoothed, has a peak of 24 at 2.9 eV.", "Light of 589 nm lies above the direct gap, so the index there is the real part of a complex one, which we haven't tested and which can change fast with the wavelength. The mean index doesn't rise from 656 nm to 486, where it is 5.44 and 5.05, so it has no Abbe number.", "Sunlight (AM1.5G) offers 42.2 mA/cm² above the band gap of 1.15 eV, of which a film 500 nm thick on a mirror, with no reflection at its front, absorbs 28.6. With only the radiative loss of a perfect absorber with that gap, a film's efficiency would be 22.4%. That is as uncertain as the absorption near the edge.", "The shift exceeds the gap that it corrects, so the strength of the absorption near the edge is uncertain.", "The remaining notes are on the crystal's structure and ground state.", "In r²SCAN, a gap as narrow as this crystal's is often half the real one, or less."]}, "run_times": {"this_property": ["HSE06 single point with band energies (20 atoms, 64 k-points, bands at 1 k-point): 4.1 min on 16 vCPUs (Intel Xeon).", "r²SCAN single point with independent-particle optics, 2 runs (20 atoms, 96 k-points): 27 s (1 k-point for the optics, 64 empty bands) and 9.8 min (105 empty bands) on 4 vCPUs (AMD EPYC).", "Together these used 1.8 vCPU-hours."]}}